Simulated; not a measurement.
{"formula": "PdPt2Ga6", "space_group": "P-3m1", "property": "orbital make-up of the electronic states", "method": {"name": "r²SCAN, with Löwdin's projections of the states", "program": "our DFT code", "known_error": "In our tests on 61 crystals, our DFT code and VASP agreed within 0.05 eV on a centre and 1 point on a share nine times in ten, but another choice of orbitals often changes a share by 10 to 60% of itself, and typically moves a centre by 0.1 eV, or by 0.3 for an early metal's d and 0.7 for a metal's p."}, "notes": ["Our DFT code projects the states on free atoms' orbitals, made orthogonal by Löwdin's method, and our own script averages over energy, so counts and shares are approximate.", "A shell's centre is the mean energy of the middle 80% of its filled states, over all its element's atoms, and its marks are the means around their 10% and 90% points. Its count includes its share of the bonds, so a formally empty shell has one too.", "Energies are from the Fermi level, and states are counted down to −12 eV, or −17 for Ga 4s and Ga 4p. A shell may have gaps between its marks, so its centre is a mean and needn't be a level. Weight in a distant band can pull a mark far out, and the centre too.", "Densities of states are of both spins, and are converged to about 5%, except beside narrow peaks and in dips. Those at the Fermi level are averaged over about 0.1 eV, so beside a steep edge they take in its tail.", "The rest of the states lies in shells that aren't named, such as most elements' outer s, or in no orbital, as between the atoms. Most metals' empty p shells aren't projected on, so their neighbours' counts and shares take in part of that weight.", "These states are calculated without spin–orbit coupling, which would split Pt 5d."], "structure": {"cell": {"a": 4.179, "c": 10.334}, "sites": [["Pd", "1a", 0, 0, 0], ["Pt", "2d", "1/3", "2/3", 0.332], ["Ga", "2c", 0, 0, 0.2486], ["Ga", "2d", "1/3", "2/3", 0.0835], ["Ga", "2d", "1/3", "2/3", 0.5812]], "relaxed_in": "r²SCAN", "starting_structure": "a calculated one from the Alexandria database"}, "values": {"filled_shells": {"Pd 4d": {"electrons_per_atom": 9.2, "centre_eV": -3.92, "lower_mark_eV": -5.6, "upper_mark_eV": -2.5}, "Pt 5d": {"electrons_per_atom": 8.9, "centre_eV": -4.04, "lower_mark_eV": -6.0, "upper_mark_eV": -2.4}, "Ga 4s": {"electrons_per_atom": 1.1, "centre_eV": -6.75, "lower_mark_eV": -9.7, "upper_mark_eV": -1.7}, "Ga 4p": {"electrons_per_atom": 2.0, "centre_eV": -3.88, "lower_mark_eV": -8.3, "upper_mark_eV": -0.6}}, "states_at_the_fermi_level_per_eV_per_atom": 0.35, "mean_states_per_eV_per_atom_in_ranges_from_the_fermi_level": {"−1.5 to 0 eV": 0.38, "−0.3 to 0 eV": 0.37, "0 to 0.3 eV": 0.34, "0 to 1.5 eV": 0.31}, "shares_at_the_fermi_level_percent": {"Ga 4p": 61, "Pt 5d": 14, "Ga 4s": 13, "Pd 4d": 6, "the rest": 6}, "states_at_the_fermi_level_per_eV_per_atom_of_its_element": {"Pd 4d": 0.19, "Pt 5d": 0.22, "Ga 4s": 0.07, "Ga 4p": 0.32}}, "ground_state": {"method": "r²SCAN", "program": "our DFT code", "energy_above_hull_meV_per_atom": 8, "magnetic_order": "none"}, "notes_on_the_results": {"notes": ["Within 1.5 eV of the Fermi level the density of states, per eV and atom and averaged over about 0.1 eV, is highest (0.42) at −0.75 eV. Within 1.5 eV of the Fermi level it is lowest (0.21) at the upper end of that range."]}, "run_times": {"this_property": ["Our DFT code, r²SCAN single point with density of states (9 atoms, 400 k-points, 2,268-point k-mesh for the density of states): 15 s on 16 vCPUs (AMD EPYC)."]}}